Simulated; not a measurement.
{"formula": "Ti2ZnC", "space_group": "P6_3/mmc", "property": "Bader charges", "method": {"name": "r²SCAN, with Bader's analysis of the density", "program": "our DFT code", "known_error": "In our tests on over 100 crystals, our DFT code's and VASP's mean charges of an element differed by 0.01 e in the median, and by about 0.3 e at most, in perchlorates, where our DFT code's match a calculation with all the electrons."}, "notes": ["A Bader charge is not an oxidation state: in a salt it's usually smaller, and in an alloy it also counts how the atoms share the space.", "Our own script averages the atoms' charges, and gives any maximum of the density on a bond between two like atoms of a non-metal or metalloid to those atoms.", "Electrons between the atoms, as in an electride, count as an atom's unless the density has a maximum there."], "caution": "The crystal's structure or ground state is in some doubt; see the notes after the results.", "values": {"mean_charges_e": {"Ti": 1.48, "Zn": -0.89, "C": -2.07}, "mean_basin_volumes_Å3": {"Ti": 10.1, "Zn": 21.6, "C": 13.0}}, "structure": {"cell": {"a": 3.042, "c": 13.662}, "sites": [["Ti", "4f", "1/3", "2/3", 0.5846], ["Zn", "2c", "1/3", "2/3", 0.25], ["C", "2a", 0, 0, 0]], "relaxed_in": "r²SCAN", "starting_structure": "a calculated one from the Open Quantum Materials Database"}, "ground_state": {"method": "r²SCAN", "program": "our DFT code", "energy_above_hull_meV_per_atom": 62, "magnetic_order": "none"}, "notes_on_the_results": {"notes": ["The remaining notes are on the crystal's structure and ground state.", "Another structure of this formula, one from Alexandria in space group R-3m, lies 28 meV per atom below the crystal."]}, "run_times": {"this_property": ["Our DFT code, r²SCAN single point with Bader charges (8 atoms, 1,024 k-points): 23 s on 4 vCPUs (AMD EPYC)."]}}